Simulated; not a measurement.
{"formula": "AsSe2", "space_group": "C2", "property": "effective masses", "method": {"name": "r²SCAN+rVV10 without spin–orbit coupling or phonons, as the bare bands' conductivity masses, averaged over each edge's carriers at 300 K", "program": "The DFT code and BoltzTraP2 26.3.1", "known_error": "In our tests against HSE06 with spin–orbit coupling, r²SCAN's mean masses were 8% off for the electrons of 12 semiconductors and 13% off for the holes of nine, which were mostly too light."}, "notes": ["The layers lie in the ab plane.", "A carrier's mass is the harmonic mean over directions.", "The distance to the next band is the least at one k-point, among the states within 0.1 eV of the edge.", "Coordinates of k are in the reciprocal axes of the conventional cell.", "The remaining notes are on the crystal's structure and ground state.", "The gap in r²SCAN+rVV10 is typically 20 to 30% too narrow, by our tests."], "values": {"electron_mass_mₑ": 0.8, "electron_masses_by_direction_mₑ": {"at 21° from c": 0.57, "at 21° from the normal to the bc plane": 0.81, "along b": 1.3}, "electron_mass_within_layers_mₑ": 0.86, "electron_density_of_states_mass_mₑ": 2.1, "effective_density_of_conduction_states_at_300_K_per_cm3": 7.6e+19, "conduction_bottom_at": "zone-boundary point k = (1, 0, −0.5)", "distance_to_the_next_conduction_band_eV": 0.03, "hole_mass_mₑ": 0.51, "hole_masses_by_direction_mₑ": {"along b": 0.32, "along a": 0.39, "normal to the ab plane": 6.8}, "hole_mass_within_layers_mₑ": 0.35, "hole_density_of_states_mass_mₑ": 1.3, "effective_density_of_valence_states_at_300_K_per_cm3": 3.5e+19, "valence_top_at": "near k = (1, 0.23, 0)", "distance_to_the_next_valence_band_eV": 0.05}, "structure": {"cell": {"a": 15.448, "b": 4.166, "c": 11.925, "beta": 124.08}, "sites": [["As", "4c", 0.1323, 0, 0.4404], ["As", "4c", 0.184, 0.9137, 0.059], ["Se", "4c", 0.0332, 0.2793, 0.9319], ["Se", "4c", 0.0916, 0.3678, 0.5662], ["Se", "4c", 0.1681, 0.7929, 0.8516], ["Se", "4c", 0.2039, 0.3793, 0.3513]], "relaxed_in": "r²SCAN+rVV10", "starting_structure": "a calculated one from the Alexandria database"}, "ground_state": {"method": "r²SCAN+rVV10", "program": "dft", "energy_above_hull_meV_per_atom": 15, "magnetic_order": "none"}, "run_times": {"this_property": ["r²SCAN+rVV10 single point with band energies, 6 runs (12 atoms, 36 k-points): from 24 s (bands at 108 k-points) to 84 s (bands at 320 k-points) on 16 vCPUs, summing to 5.5 min.", "r²SCAN+rVV10 single point with band energies (12 atoms, 36 k-points, bands at 1 k-point): 54 s on 4 vCPUs (AMD EPYC).", "BoltzTraP2, band interpolation and Boltzmann transport (12 atoms, 6 bands, 652 irreducible k-points): 28 s on 4 vCPUs (AMD EPYC).", "Together these used 93 vCPU-minutes."]}}